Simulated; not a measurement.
{"formula": "Ce3BiO4", "space_group": "P4/mmm", "property": "magnetic ground state among collinear orders", "method": {"name": "r²SCAN+U (U = 1 eV on Ce)", "program": "dft", "known_error": "On oxides and halides of Ce and uranium we have tested it on only two measured magnets, which are too few to give its error."}, "notes": ["The moments are spins alone, and a site's is that within a sphere whose radius is about 0.4 of its atom's shortest bond.", "A label such as Ce1 counts that element's sites, in the structure's order.", "The values with spin–orbit coupling rest on a further run, with no atom moved and the spins started along c. All the others leave it out. A small change in Ce's spin doesn't show that the coupling matters little.", "The polarisation is averaged over about 0.1 eV."], "caution": "Some of these results are doubtful; see the notes after them.", "values": {"magnetic_order": "ferromagnetic", "kind_of_order_is_decided_in_this_method": false, "net_moment_μB_per_formula_unit": 2.13, "magnetisation_T": 0.16, "site_moments_μB": {"Ce1": 0.62, "Ce2": 0.73, "Bi": -0.03, "O": -0.03}, "spin_polarisation_at_fermi_level_percent": 86, "with_spin_orbit": {"sizes_of_spin_moments_μB": {"Ce": {"from": 0.61, "to": 0.72}}, "net_spin_moment_μB_per_formula_unit": 2.06}, "without_it_on_the_same_k_points": {"sizes_of_spin_moments_μB": {"Ce": {"from": 0.62, "to": 0.75}}, "net_spin_moment_μB_per_formula_unit": 2.19}, "list_of_orders": [{"order": "parallel spins", "energy_meV_per_magnetic_atom": 0}, {"order": "spins opposed in half of the Ce1–Ce2 pairs at 3.78 Å, none of the Ce1–Ce1 pairs at 3.98 Å and none of the Ce2–Ce2 pairs at 4.75 Å", "energy_meV_per_magnetic_atom": 2.3}, {"order": "spins opposed in half of the Ce1–Ce2 pairs at 3.78 Å, none of the Ce1–Ce1 pairs at 3.98 Å and all of the Ce2–Ce2 pairs at 4.75 Å", "energy_meV_per_magnetic_atom": 2.4}, {"order": "spins opposed in all of the Ce1–Ce2 pairs at 3.78 Å, none of the Ce1–Ce1 pairs at 3.98 Å and all of the Ce2–Ce2 pairs at 4.75 Å", "energy_meV_per_magnetic_atom": 4.7}]}, "structure": {"cell": {"a": 3.978, "c": 9.824}, "sites": [["Ce", "1a", 0, 0, 0], ["Ce", "2h", 0.5, 0.5, 0.2578], ["Bi", "1b", 0, 0, 0.5], ["O", "4i", 0, 0.5, 0.1439]], "relaxed_in": "r²SCAN+U (U = 1 eV on Ce)", "starting_structure": "a calculated one from the Alexandria database"}, "ground_state": {"method": "r²SCAN+U", "program": "dft", "energy_above_hull_meV_per_atom": 2}, "notes_on_the_results": {"notes": ["By their coarse meshes of k-points, the list's energies can be several meV off.", "By learned potentials' estimate, a mixture with Ce₁₆O₂₇ (from the Materials Project, space group P1), which is not calculated here, lies about 10 meV per atom below the lowest calculated mixture of competing phases. That is too little for an estimate to count, so the energy above the hull may be too low. The estimate rests on a structure that a learned potential relaxed, and DFT didn't.", "The magnetic order is undecided, since the lowest states are too close to rank with confidence. One of them has opposed spins and no net moment, and the values are for another.", "This is the lowest state found from 16 collinear starts. The list's distances and energies, per Ce, are from rougher runs with fewer k-points, on the structure relaxed from parallel spins. With the two compared states relaxed and with the full k-points, the best other state lies 2.4 meV per Ce higher. The list leaves out further states, from +3.6 up.", "The electrons with a U may settle in several states, and this is the lowest that a search found in this cell. The orbitals with a U have less symmetry than the starting structure, and the atoms were free to follow. The moment on Ce is the spin alone, without the orbital moment, which opposes the spin and is usually larger. A run that starts from free atoms' orbitals, with high parallel spins, ends instead in another metallic state. That lies 12 meV per atom above the lowest state that a search of the orbitals finds, with both on a starting guess that a learned potential had relaxed and DFT hadn't.", "The crystal comes out as a metal with its U, which suits insulators: a U favours moments, and an order of charges or orbitals that would open a gap can be missed."]}}